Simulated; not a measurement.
{"formula": "Hf2TiC2", "space_group": "C2/m", "property": "electric field gradients and quadrupole couplings", "method": {"name": "r²SCAN", "program": "dft", "known_error": "In our tests on 74 crystals, 83 quadrupole couplings of various elements lay typically 10% from the measured ones, and within 25% four times in five, though small ones can be far off."}, "notes": ["The gradients are for atoms at rest. Vzz is the tensor's principal value of largest size. A coupling is the size of eQVzz/h, for the isotope's tabulated quadrupole moment Q (Stone, IAEA, INDC(NDS)-0833, 2021). A site's number counts its element's sites in the structure's order.", "Spin–orbit coupling is left out, which can move the gradients at and beside Hf. In our tests it moved some heavy elements' by next to nothing, and Bi's in Bi₂Se₃ by over half."], "caution": "Some of these results are doubtful; see the notes after them.", "structure": {"cell": {"a": 10.294, "b": 4.62, "c": 6.375, "beta": 112.37}, "sites": [["Hf", "4i", 0.016, 0, 0.251], ["Hf", "4i", 0.3318, 0, 0.9137], ["Ti", "4i", 0.347, 0, 0.4046], ["C", "4i", 0.1709, 0, 0.0887], ["C", "4i", 0.4957, 0, 0.7382]], "relaxed_in": "r²SCAN", "starting_structure": "a calculated one from the Alexandria database"}, "values": {"sites": {"Hf1": {"Vzz_1e21_V_per_m2": 12.0, "asymmetry": 0.86, "isotope": "177Hf", "quadrupole_coupling_size_MHz": 979, "highest_NQR_line_MHz": 193}, "Hf2": {"Vzz_1e21_V_per_m2": 15.8, "asymmetry": 0.2, "isotope": "177Hf", "quadrupole_coupling_size_MHz": 1284, "highest_NQR_line_MHz": 274}, "Ti": {"Vzz_1e21_V_per_m2": -9.67, "asymmetry": 0.82, "Vzz_axis": "towards a neighbouring C", "isotope": "49Ti", "quadrupole_coupling_size_MHz": 57.8, "highest_NQR_line_MHz": 11.5}, "C1": {"Vzz_1e21_V_per_m2": 0.51, "asymmetry": 0.65}, "C2": {"Vzz_1e21_V_per_m2": -0.87, "asymmetry": 0.42}}}, "ground_state": {"method": "r²SCAN", "program": "dft", "energy_above_hull_meV_per_atom": 50, "magnetic_order": "none"}, "notes_on_the_results": {"notes": ["At Hf1, Hf2, C1 and C2, a coarser mesh of k-points may change the gradient by up to a quarter, or by 0.04 × 10²¹ V/m² where it is small.", "Where the asymmetry is near 1, Vzz's sign and axis say little."]}, "run_times": {"this_property": ["r²SCAN single point with electric field gradients, 2 runs (10 atoms): 25 s (1,470 k-points) and 48 s (3,159 k-points) on 16 vCPUs (AMD EPYC)."]}}